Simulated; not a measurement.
{"material": "amorphous In₅₃Al₂₁Zn₁₆Sn₁₀ oxide", "nominal_atomic_percent": {"Al": 8.5, "In": 21.46, "O": 59.51, "Sn": 4.05, "Zn": 6.48}, "how_its_cells_were_made": "The learned potential PET-MAD-S 1.6 cooled 6 melts of about 100 atoms (starting temperature 3000 to 3600 K) at 65 to 79 K/ps, with its pressure corrected to DFT's, to 45% of their starting temperature, and then to 300 K in a few ps. VASP, in r²SCAN+rVV10 without spin, then relaxed each glass's atoms and volume at 0 K. Springs kept the hot anions from pairing. So fast a quench leaves more disorder than a real glass has, and the composition may really crystallise or unmix.", "cell": "Number 5 of 6. One cell's values scatter about the glass's.", "atoms_in_the_cell": {"Al": 9, "In": 21, "O": 59, "Sn": 4, "Zn": 6}, "structure": {"method": "A learned potential's quench, last relaxed in r²SCAN+rVV10 by our DFT code.", "cubic_cell_side_angstrom": 10.629, "positions_angstrom": {"Al": [[0.94, 4.6, 10.37], [1.94, 1.88, 6.19], [9.62, 9.07, 1.74], [5.77, 9.59, 3.8], [9.56, 6.4, 5.98], [2.34, 4.84, 2.32], [1.77, 7.85, 0.75], [3.46, 7.75, 3.19], [7.45, 9.28, 10.06]], "In": [[5.31, 0.73, 8.83], [6.83, 6.94, 1.7], [5.47, 4.33, 2.68], [10.42, 1.95, 1.97], [2.83, 1.83, 0.4], [7.12, 8.96, 7.12], [9.38, 1.28, 6.66], [6.3, 6.59, 5.28], [3.38, 3.79, 8.22], [4.52, 9.48, 0.73], [9.47, 0.79, 9.67], [10.31, 7.34, 9.38], [8.53, 3.98, 0.2], [3.7, 4.95, 5.32], [3.68, 1.74, 3.5], [9.93, 6.21, 2.71], [6.68, 1.34, 1.66], [6.59, 1.3, 5.17], [7.0, 3.64, 7.3], [3.55, 9.99, 6.1], [9.03, 9.08, 4.48]], "O": [[2.5, 4.07, 0.71], [4.94, 9.5, 7.7], [3.04, 3.26, 6.24], [8.3, 7.88, 9.1], [2.38, 8.8, 7.5], [7.08, 4.45, 9.24], [5.05, 8.52, 2.63], [8.69, 1.79, 0.71], [0.93, 1.13, 10.21], [9.21, 5.41, 4.49], [10.61, 7.63, 4.77], [8.18, 7.58, 5.83], [4.44, 1.03, 1.7], [6.87, 5.59, 3.48], [9.51, 2.75, 3.59], [8.92, 9.73, 0.32], [7.06, 0.03, 3.28], [6.61, 3.34, 1.14], [6.27, 8.19, 0.17], [3.09, 6.42, 6.78], [5.97, 8.67, 5.24], [8.19, 10.46, 5.8], [4.77, 0.22, 4.63], [0.55, 5.26, 6.19], [10.52, 3.77, 0.89], [2.64, 8.55, 4.68], [4.24, 5.49, 9.0], [9.12, 2.58, 8.34], [8.02, 2.71, 5.73], [1.41, 3.78, 8.81], [5.23, 5.61, 1.07], [5.83, 2.54, 3.67], [9.98, 5.17, 9.43], [3.56, 7.92, 10.16], [0.33, 2.59, 6.24], [10.47, 10.61, 7.94], [7.55, 10.39, 8.6], [10.25, 10.22, 2.95], [1.82, 1.5, 2.27], [4.38, 2.64, 9.62], [3.45, 0.06, 9.89], [8.42, 8.14, 2.71], [2.72, 6.57, 2.0], [2.21, 0.81, 4.82], [2.61, 0.89, 7.46], [0.95, 5.0, 3.27], [1.43, 6.31, 10.38], [8.63, 5.21, 7.1], [5.84, 1.84, 7.15], [0.96, 8.88, 10.06], [8.52, 5.83, 1.17], [3.47, 3.9, 3.36], [5.67, 4.73, 6.05], [10.51, 7.4, 7.32], [0.15, 7.76, 1.57], [2.61, 9.04, 1.94], [6.22, 0.07, 0.03], [4.34, 6.46, 4.13], [6.03, 7.11, 7.57]], "Sn": [[1.49, 7.49, 6.13], [1.67, 10.34, 8.88], [10.34, 4.16, 7.71], [4.16, 7.5, 8.25]], "Zn": [[3.57, 6.01, 0.15], [0.07, 3.96, 4.62], [7.5, 6.23, 8.61], [1.59, 10.24, 3.13], [8.04, 3.92, 4.11], [5.49, 4.16, 10.31]]}}, "density": {"method": "The volume that VASP's r²SCAN+rVV10 gave after the learned potential's quench.", "known_error": "It was 4% from the measured density (root mean square) in 45 oxide glasses and dense films.", "g_per_cm3": 6.18}, "thermal_conductivity": {"method": "Calculated by the harmonic theory of Allen and Feldman, in r²SCAN+rVV10 without spin, by our plane-wave PAW DFT code. That relaxed the cell's atoms again at its volume, to 0.003 eV/Å, and found its force constants by perturbation theory, at 500 eV and Γ. They were interpolated to 4×4×4 wavevectors, with the long-ranged forces of the Born charges. A mode's diffusivity sums its couplings to the others by the heat flux, and we gave that sum's delta function a Gaussian's standard deviation of 1.1 meV, which is four spacings of the lower half of the modes. The modes have Bose–Einstein statistics, and the structure is frozen at every temperature. Anharmonicity, the long free paths of sound waves, any electrons' heat and a film's interfaces are left out.", "known_error": "It usually reads low, and it failed its check on films. For about 55 bulk oxide glasses at room temperature, it gave a median 0.8 of the measured value, and 0.65 to 1.1 for eight in ten. About a quarter of those were measured as diffusivities, which we multiplied by our own heat capacities. For 19 oxide and nitride films the median was 0.8 too, but that range was 0.5 to 1.6, and it predicted the changes between one laboratory's films no better than assuming none. In–Zn and In–Ga–Zn oxides read 0.45 to 0.75, and no oxide of Hf or Zr could be checked. Other temperatures are nearly unchecked, and the cold values can be much lower still, as Si₃N₄'s was at 100 K.", "at_300_k_w_per_m_k": 0.839, "along_x_y_and_z_at_300_k_w_per_m_k": [0.828, 0.816, 0.872], "by_temperature_w_per_m_k": {"100 K": 0.428, "150 K": 0.588, "200 K": 0.703, "250 K": 0.783, "300 K": 0.839, "400 K": 0.906, "500 K": 0.942, "600 K": 0.964}}, "dielectric_response": {"method": "Perturbation theory in r²SCAN+rVV10 by our DFT code, on a shifted 2×2×2 mesh, with the ions' part from the harmonic modes at Γ. One soft mode can dominate that part in a cell.", "known_error": "These weren't themselves checked against measurements. In 356 oxide cells both constants were a median 2% above those of a method in VASP, whose static constant erred by about 25% against measured oxides. That one was 1.6 to 1.8 times too high for five of nine films with much La or Zr, and only 0.4 to 0.6 of the four highest measured constants, those of Nb₂O₅, SrTa₂O₆, LaLuO₃ and a bismuth borate.", "electronic_dielectric_constant": 4.19, "static_dielectric_constant": 14.3, "mean_born_charges_e": {"Al": 2.83, "In": 3.29, "O": -2.1, "Sn": 4.04, "Zn": 2.18}}, "run_times": ["r²SCAN+rVV10 relaxation, perturbation theory with a field and Allen–Feldman sums in our DFT code (99 atoms): 476 s on 16 vCPUs (AMD EPYC)."]}